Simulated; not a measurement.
{"formula": "Bi2Ga4O9", "space_group": "Pbam", "property": "core-level binding energy in X-ray photoemission", "of": {"line": "Bi 4f7/2"}, "method": {"name": "HSE06 without the valence electrons' spin–orbit coupling, with a core electron taken out of one atom in a supercell of 60 atoms, and the valence electrons relaxed (ΔSCF)", "program": "dft", "known_error": "In our tests without moments, this calculation in HSE06 put 15 measured lines of elements past Ti too low by 0.4 to 2.8 eV, so only differences between one element's crystals should be set against measurements."}, "notes": ["The hole leaves the supercell charged. The DFT code adds 0.53 eV for its periodic images, with the electrons' permittivity of 4.2 to 4.4 that it gives in r²SCAN.", "Counted from the valence band's top, an energy tells as much of that top as of the atom's charge, and a spectrum that is counted from the Fermi level would lie higher.", "The energies are the calculation's own, with no measured line to set their scale. In the supercell, the DFT code's search for a lower state of the electrons was off. Satellites, vibrations and surfaces are left out.", "The remaining notes are on the crystal's structure and ground state.", "With spin–orbit coupling a gap in r²SCAN is usually too narrow, so it needn't be nearer the real one than the gap without."], "caution": "The crystal's structure or ground state is in some doubt; see the notes after the results.", "structure": {"cell": {"a": 7.965, "b": 8.309, "c": 5.906}, "sites": [["Bi", "4g", 0.1748, 0.3297, 0], ["Ga", "4e", 0, 0, 0.2582], ["Ga", "4h", 0.1493, 0.6632, 0.5], ["O", "2d", 0, 0.5, 0.5], ["O", "4g", 0.1473, 0.0685, 0], ["O", "4h", 0.1321, 0.0927, 0.5], ["O", "8i", 0.1301, 0.7929, 0.2433]], "relaxed_in": "r²SCAN", "starting_structure": "a measured one from the Crystallography Open Database"}, "values": {"binding_energy_from_the_valence_band_top_eV": 155.21, "counted_from": "the valence band's top"}, "ground_state": {"method": "r²SCAN", "program": "dft", "energy_above_hull_meV_per_atom": 0, "magnetic_order": "none"}, "notes_on_the_results": {"notes": ["The same calculation in plain r²SCAN gives 156.99 eV. Part of that difference is the core's own, and alike in all of the element's crystals.", "The remaining notes are on the crystal's structure and ground state.", "The ground state's band edges weren't searched for again with spin–orbit coupling, so its gap with that may be too wide.", "Without spin–orbit coupling, a wide gap in r²SCAN of an oxide of Bi is typically within about 10% of the measured edge of absorption."]}, "run_times": {"this_property": ["HSE06 single point (30 atoms, 18 k-points): 71 s on 16 vCPUs (AMD EPYC).", "r²SCAN DFPT permittivity and Born charges with their ground state (30 atoms, 24 k-points, 96-point k-mesh for the field's response in a reduced basis): 3.2 min on 16 vCPUs (AMD EPYC).", "pydefect, image-charge correction: 2 s on 4 vCPUs (Intel Xeon).", "HSE06 ΔSCF core-level binding energy from a ground state and a spin-polarised core-hole run (60 atoms, 9 k-points): 15 min on 16 vCPUs (AMD EPYC).", "r²SCAN single point (30 atoms, 18 k-points): 8 s on 4 vCPUs (AMD EPYC).", "r²SCAN ΔSCF core-level binding energy from a ground state and a spin-polarised core-hole run (60 atoms, 9 k-points): 41 s on 16 vCPUs (AMD EPYC).", "Together these used 5.3 vCPU-hours."]}}